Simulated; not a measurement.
{"formula": "Fr2KYbF6", "space_group": "Fm-3m", "property": "band gap", "method": {"name": "HSE06, without phonons or spin–orbit coupling", "program": "dft", "known_error": "We have no test on such magnets, and in our tests on 44 magnetic insulators of 3d metals HSE06 missed the measured gap by 0.7 eV on average."}, "notes": ["The least direct gap is taken within one spin.", "Spin–orbit coupling, which is left out, splits a partly filled f shell, and may change this gap markedly.", "The remaining notes are on the crystal's structure and ground state.", "Nearly all the compounds of Fr from which the hull is built are copies of like elements' compounds, so a missing competing phase is likelier than usual.", "r²SCAN binds trivalent Yb too weakly, by about 0.6 eV for each Yb atom beyond its usual error, and divalent YbCl₂ by 0.4, in our tests against measurement. It also puts Yb's filled 4f levels too high, which narrows the gap of a compound of divalent Yb or closes it.", "r²SCAN can choose the wrong magnetic order, or give one to a crystal that really has none."], "caution": "The crystal's structure or ground state is in some doubt; see the notes after the results.", "structure": {"cell": {"a": 9.452}, "sites": [["Fr", "8c", 0.25, 0.25, 0.25], ["K", "4a", 0, 0, 0], ["Yb", "4b", 0.5, 0.5, 0.5], ["F", "24e", 0.2735, 0, 0]], "relaxed_in": "r²SCAN", "starting_structure": "a guess, made by putting other elements into another crystal's structure, with its cell estimated from like compounds, by learned potentials and a fit to DFT's volumes"}, "values": {"band_gap_eV": 6.77, "gap_type": "indirect, but nearly direct", "valence_top_at": "Γ", "conduction_bottom_at": "L", "least_direct_gap_eV": 6.79, "least_direct_gap_at": "Γ", "band_gap_with_spin_orbit_eV": null}, "ground_state": {"method": "r²SCAN", "program": "dft", "energy_above_hull_meV_per_atom": 0, "band_gap_eV": 1.21, "band_gap_with_spin_orbit_eV": 0.9, "magnetic_order": "ferromagnetic", "kind_of_order_is_decided_in_this_method": false}, "notes_on_the_results": {"notes": ["Both edges belong to the minority spin.", "HSE06 with spin–orbit coupling isn't set up here for magnets. The change that the coupling makes in r²SCAN would leave a gap of 6.45 eV, but what it does to this partly filled shell there needn't hold in HSE06.", "The remaining notes are on the crystal's structure and ground state.", "The magnetic order is undecided, since the lowest states are too close to rank with confidence.", "A distortion to a lower symmetry shifts atoms by up to 0.02 Å, which is averaged out in the structure that is given."]}, "run_times": {"this_property": ["HSE06 single point with band energies (10 atoms, 3×3×3 k-mesh, bands at 3 k-points, spin-polarised): 2.5 min on 16 vCPUs (Intel Xeon)."]}}